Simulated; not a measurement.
{"formula": "Sc(BF4)3", "space_group": "P6_3/m", "property": "electric field gradients and quadrupole couplings", "method": {"name": "r²SCAN", "program": "dft", "known_error": "In our tests on 74 crystals, 83 quadrupole couplings of various elements lay typically 10% from the measured ones, and within 25% four times in five, though small ones can be far off."}, "notes": ["The gradients are for atoms at rest. Vzz is the tensor's principal value of largest size. A coupling is the size of eQVzz/h, for the isotope's tabulated quadrupole moment Q (Stone, IAEA, INDC(NDS)-0833, 2021). A site's number counts its element's sites in the structure's order.", "The remaining notes are on the crystal's structure and ground state.", "The gap of a halide in r²SCAN is typically 25 to 35% too narrow, by our tests."], "values": {"sites": {"Sc": {"Vzz_1e21_V_per_m2": -3.14, "asymmetry": 0.0, "isotope": "45Sc", "quadrupole_coupling_size_MHz": 16.7, "highest_NQR_line_MHz": 3.58}, "B": {"Vzz_1e21_V_per_m2": -1.14, "asymmetry": 0.43, "Vzz_axis": "at right angles to c (towards a neighbouring F)", "isotope": "11B", "quadrupole_coupling_size_MHz": 1.12, "highest_NQR_line_MHz": 0.577}, "F1": {"Vzz_1e21_V_per_m2": 16.4, "asymmetry": 0.15}, "F2": {"Vzz_1e21_V_per_m2": 14.6, "asymmetry": 0.01}, "F3": {"Vzz_1e21_V_per_m2": 16.9, "asymmetry": 0.03}}}, "structure": {"cell": {"a": 8.868, "c": 5.21}, "sites": [["Sc", "2c", "1/3", "2/3", 0.25], ["B", "6h", 0.3902, 0.095, 0.25], ["F", "6h", 0.0274, 0.4731, 0.25], ["F", "6h", 0.2194, 0.0291, 0.25], ["F", "12i", 0.2083, 0.7382, 0.5301]], "relaxed_in": "r²SCAN", "starting_structure": "a calculated one from the Alexandria database"}, "ground_state": {"method": "r²SCAN", "program": "dft", "energy_above_hull_meV_per_atom": 3, "magnetic_order": "none"}, "notes_on_the_results": {"notes": ["By Löwdin's projections, B's p orbital along the axis of Vzz holds 0.52 electrons, and the two across it 0.50 each on average. These counts move charge from anions to cations, so they compare only between sites with like neighbours, and to about 0.03 electron. In our tests an imbalance of under 0.2 electron followed the gradient poorly."]}, "run_times": {"this_property": ["r²SCAN single point with electric field gradients (32 atoms, 175 k-points): 5 s on 16 vCPUs (AMD EPYC).", "r²SCAN single point (32 atoms, 175 k-points): 8 s on 16 vCPUs (AMD EPYC).", "Together these used 3.5 vCPU-minutes."]}}